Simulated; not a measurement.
{"material": "amorphous Hf₇₀Al₃₀ oxide", "family": "amorphous high-κ oxides", "design": {"base": "Hf", "second": "Al", "second_percent": 30, "third": null, "third_percent": 0, "fourth": null, "fourth_percent": 0, "nitrogen": 0}, "nominal_atomic_percent": {"Al": 10.53, "Hf": 24.56, "O": 64.91}, "method": "One cell of this glass, which learned potentials quenched from the melt and DFT then relaxed. One cell's values scatter about the glass's. Springs kept the hot anions from pairing. So fast a quench leaves more disorder than a real glass has, and the composition may really crystallise or unmix. VASP then calculated the cells in r²SCAN+rVV10 at one k-point, without spin. A cell counts as relaxed if no force is over 0.15 eV/Å. A learned potential proposes how the ions follow a strain or a field, and directions in which it slides are pinned. That can leave one cell's modulus a fifth too high. The moduli are Voigt's averages, an upper bound. Neighbours are counted within 1.32 times the cation's usual distance to its three nearest anions, and their means are over the cations. The mean bond length averages each kind of bond's median. The formation energy is from the elements' crystals and molecules, whose runs had their own cutoff and k-meshes, with no correction. The electrons' responses are plain r²SCAN's. The spectrum is of independent electrons on a finer mesh, with the empty bands raised by HSE06's shift. Tauc's line is fitted where α is 30,000 to 200,000 per cm, and no gap is given where it ends well below the cells' lowest transitions. The index is at 633 nm, from ε∞ in a finite field, with that spectrum's dispersion.", "check_against_measurements": {"summary": "Against measurements on dense films and bulk glasses of oxides and oxynitrides, this method's mean error, and its root-mean-square error in a change, were: density 1% low and 5% (45 cases); Young's modulus 18% low and 21% (29 cases); index 1% high and 3% (34 cases); dielectric constant κ 3% low and 37% (76 cases); Tauc gap 13% low and 23% (31 cases, and 1 with no value). Over amorphous materials of all sorts, they were 1% high and 2% for 50 bond lengths, and 1% high and 13% for 53 coordination numbers. No formation energy or thermal conductivity was compared.", "properties": {"density": {"bar": "met", "least_change_taken_as_resolved": "12%"}, "Young's modulus": {"bar": "missed, with an error in a change of 21% (23% among films), against a bar of 11% and 64% for predicting no change", "least_change_taken_as_resolved": "26%"}, "refractive index": {"bar": "missed, with an error in a change of 4.1% among films, against a bar of 3.5% and 19% for predicting no change", "least_change_taken_as_resolved": "7%"}, "dielectric constant κ": {"bar": "missed, with an error in a change of 37% (45% among films), against a bar of 15% and 90% for predicting no change", "least_change_taken_as_resolved": "57%"}, "Tauc gap": {"bar": "missed, with an error in a change of 23%, against a bar of 9% and 39% for predicting no change", "least_change_taken_as_resolved": "26%"}, "mean bond length": {"bar": "missed, with an error in a change of 2.7% among films, against a bar of 2% and 22% for predicting no change", "least_change_taken_as_resolved": "4%"}, "mean coordination number": {"bar": "missed, with an error in a change of 13% (15% among films), against a bar of 10% and 69% for predicting no change", "least_change_taken_as_resolved": "17%"}}}, "atoms_in_the_cell": {"Al": 10, "Hf": 25, "O": 65}, "density_g_per_cm3": 8.098, "youngs_modulus_gpa": 165.006, "mean_coordination": 5.829, "mean_bond_length_angstrom": 2.032, "formation_energy_ev_per_atom": -3.6, "bulk_modulus_gpa": 154.027, "shear_modulus_gpa": 62.433, "failures": [], "structure_from_the_learned_potential": {"cubic_cell_side_angstrom": 10.59, "positions_angstrom": {"Al": [[1.719, 2.695, 1.238], [3.418, 5.2, 4.39], [9.246, 4.824, 6.291], [1.209, 8.404, 10.059], [0.943, 5.384, 10.581], [1.006, 10.545, 1.823], [5.458, 5.11, 2.339], [5.991, 3.066, 7.964], [3.915, 4.455, 10.255], [2.109, 0.778, 9.521]], "Hf": [[8.848, 1.508, 6.694], [6.508, 3.483, 4.796], [0.351, 5.144, 3.224], [7.054, 10.124, 2.055], [4.498, 2.242, 2.394], [9.393, 10.228, 9.569], [8.714, 5.837, 9.293], [9.367, 7.888, 1.544], [0.541, 3.06, 8.44], [5.605, 0.211, 8.666], [4.934, 8.246, 3.539], [7.587, 8.832, 6.988], [0.099, 7.743, 6.941], [9.157, 2.177, 2.58], [8.116, 6.582, 4.2], [5.897, 7.193, 10.088], [3.958, 9.572, 0.691], [3.327, 2.871, 6.863], [7.319, 3.029, 0.233], [1.48, 1.841, 4.474], [1.902, 8.295, 4.274], [5.788, 6.081, 6.746], [2.71, 6.179, 7.73], [9.781, 9.798, 4.544], [4.829, 0.174, 5.436]], "O": [[3.937, 6.031, 5.946], [1.159, 10.435, 3.577], [4.937, 1.535, 7.182], [7.706, 10.451, 8.356], [4.648, 6.549, 8.438], [8.983, 8.018, 5.652], [9.364, 8.639, 8.332], [3.483, 3.236, 0.861], [3.047, 1.158, 5.521], [9.916, 3.323, 6.783], [2.016, 6.156, 3.683], [9.635, 6.025, 7.509], [6.413, 7.469, 5.401], [9.338, 6.074, 2.468], [4.581, 4.022, 3.561], [1.652, 6.897, 6.068], [7.237, 2.598, 6.724], [0.19, 9.286, 0.851], [0.249, 1.54, 1.641], [1.401, 2.351, 10.116], [0.764, 9.223, 5.764], [10.351, 1.086, 5.346], [5.242, 0.546, 1.573], [2.524, 3.664, 5.122], [7.792, 6.81, 0.197], [7.099, 7.066, 8.216], [6.4, 1.952, 9.338], [0.14, 3.225, 3.655], [1.116, 4.424, 1.44], [2.503, 5.426, 9.816], [2.527, 2.081, 2.782], [7.544, 5.157, 5.933], [7.87, 8.202, 2.96], [6.896, 5.152, 3.453], [10.307, 4.545, 9.594], [6.007, 9.94, 3.909], [5.619, 8.46, 1.572], [3.192, 8.807, 2.633], [3.724, 9.021, 5.067], [9.691, 1.476, 8.587], [1.384, 7.518, 8.491], [4.428, 3.678, 8.743], [8.842, 0.116, 3.012], [4.553, 6.345, 3.283], [3.778, 0.23, 9.441], [5.988, 3.462, 1.594], [0.039, 6.923, 0.066], [8.269, 9.394, 0.506], [7.378, 4.371, 9.11], [8.212, 10.381, 5.801], [8.178, 2.626, 4.289], [0.012, 8.198, 3.325], [5.697, 9.653, 6.949], [0.872, 10.066, 9.236], [2.849, 8.182, 10.552], [7.781, 1.311, 1.142], [2.382, 0.304, 0.812], [5.062, 5.612, 0.558], [8.844, 3.647, 1.275], [1.944, 4.324, 7.571], [5.303, 4.034, 6.48], [1.993, 1.722, 7.849], [5.427, 1.805, 4.283], [9.84, 5.602, 4.877], [5.549, 9.104, 9.802]]}}, "structure_relaxed_by_dft": {"cubic_cell_side_angstrom": 10.578, "positions_angstrom": {"Al": [[1.729, 2.689, 1.233], [3.401, 5.197, 4.388], [9.229, 4.802, 6.29], [1.219, 8.388, 10.057], [0.947, 5.374, 10.573], [1.006, 10.542, 1.813], [5.435, 5.093, 2.339], [6.001, 3.077, 7.955], [3.915, 4.441, 10.241], [2.114, 0.78, 9.491]], "Hf": [[8.823, 1.473, 6.74], [6.496, 3.484, 4.777], [0.347, 5.127, 3.226], [7.048, 10.114, 2.05], [4.481, 2.227, 2.415], [9.399, 10.223, 9.577], [8.708, 5.834, 9.277], [9.354, 7.876, 1.537], [0.549, 3.064, 8.427], [5.602, 0.214, 8.657], [4.957, 8.212, 3.57], [7.582, 8.826, 6.989], [0.099, 7.732, 6.934], [9.145, 2.186, 2.534], [8.122, 6.576, 4.194], [5.891, 7.192, 10.084], [3.958, 9.559, 0.713], [3.335, 2.874, 6.846], [7.284, 3.039, 0.229], [1.452, 1.827, 4.482], [1.897, 8.286, 4.261], [5.783, 6.081, 6.736], [2.715, 6.178, 7.733], [9.741, 9.786, 4.531], [4.819, 0.166, 5.438]], "O": [[3.937, 6.014, 5.937], [1.127, 10.439, 3.569], [4.942, 1.53, 7.171], [7.726, 10.473, 8.318], [4.648, 6.552, 8.434], [8.962, 8.0, 5.649], [9.353, 8.628, 8.33], [3.491, 3.238, 0.877], [3.047, 1.159, 5.504], [9.888, 3.299, 6.785], [1.997, 6.153, 3.69], [9.619, 6.016, 7.493], [6.382, 7.462, 5.357], [9.325, 6.066, 2.472], [4.573, 4.008, 3.581], [1.659, 6.896, 6.07], [7.234, 2.599, 6.692], [0.187, 9.279, 0.848], [0.251, 1.542, 1.601], [1.437, 2.361, 10.094], [0.743, 9.205, 5.738], [10.317, 1.069, 5.374], [5.238, 0.543, 1.575], [2.504, 3.66, 5.106], [7.789, 6.805, 0.197], [7.095, 7.069, 8.202], [6.401, 1.951, 9.318], [0.126, 3.201, 3.639], [1.118, 4.414, 1.444], [2.506, 5.413, 9.804], [2.509, 2.067, 2.784], [7.535, 5.162, 5.924], [7.88, 8.222, 2.978], [6.865, 5.18, 3.45], [10.307, 4.551, 9.572], [5.993, 9.932, 3.899], [5.622, 8.428, 1.586], [3.197, 8.818, 2.645], [3.727, 8.995, 5.07], [9.691, 1.487, 8.626], [1.375, 7.503, 8.492], [4.427, 3.667, 8.732], [8.827, 0.141, 2.995], [4.502, 6.327, 3.25], [3.778, 0.221, 9.425], [5.986, 3.437, 1.638], [0.053, 6.915, 0.079], [8.256, 9.375, 0.504], [7.354, 4.374, 9.072], [8.175, 10.365, 5.78], [8.15, 2.651, 4.215], [0.009, 8.189, 3.314], [5.69, 9.629, 6.955], [0.88, 10.047, 9.228], [2.859, 8.155, 10.555], [7.774, 1.308, 1.099], [2.386, 0.303, 0.809], [5.081, 5.578, 0.553], [8.833, 3.667, 1.227], [1.953, 4.32, 7.55], [5.297, 4.033, 6.475], [1.995, 1.718, 7.827], [5.415, 1.798, 4.292], [9.834, 5.579, 4.878], [5.571, 9.111, 9.815]]}}, "run_times": ["melt and quench on the learned potential PET-MAD-S 1.6 (with VASP's single points, to correct its pressure), 6 runs (97 to 102 atoms): 4,516 to 12,273 s each on 4 vCPUs (AMD EPYC).", "r²SCAN+rVV10 relaxation in VASP, 6 runs (97 to 102 atoms): 303 to 548 s each on 16 vCPUs (AMD EPYC).", "r²SCAN response to a field in VASP, 4 runs (97 atoms): 1,054 to 1,281 s each on 16 vCPUs (AMD EPYC).", "r²SCAN+rVV10 force constants in VASP, 4 runs (97 atoms): 450 to 812 s each on 16 vCPUs (AMD EPYC, Intel Xeon).", "r²SCAN+rVV10 elastic constants in VASP, 5 runs (97 to 100 atoms): 840 to 1,615 s each on 16 vCPUs (AMD EPYC, Intel Xeon).", "HSE06 levels in VASP, 4 runs (97 atoms): 152 to 215 s each on 16 vCPUs (AMD EPYC, Intel Xeon).", "r²SCAN optical spectrum in VASP, 4 runs (97 atoms): 481 to 1,071 s each on 16 vCPUs (AMD EPYC, Intel Xeon).", "r²SCAN+rVV10 elastic constants in VASP, with no result: 1,094 s on 16 vCPUs (AMD EPYC)."]}